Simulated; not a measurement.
{"formula": "Hf2ON2", "space_group": "C2/c", "property": "spin–orbit splittings at the band edges", "method": {"name": "r²SCAN with spin–orbit coupling", "program": "dft", "known_error": "In our tests on 11 semiconductors with no atom heavier than tellurium, r²SCAN's split-off energies were typically 5% under the measured ones (in Carrier and Wei, arXiv:cond-mat/0403409), while its gaps are usually too narrow, and its spin splittings have had only one test against measurement (Sakano et al., arXiv:1205.3005)."}, "notes": ["The bands, and so the gap, were made self-consistent with spin–orbit coupling, with no atom moved.", "The crystal has an inversion, which with time reversal keeps every level twofold, so no band's spins are split.", "Coordinates of k are in the reciprocal axes of the conventional cell.", "The remaining notes are on the crystal's structure and ground state.", "The gap in r²SCAN is typically 20 to 30% too narrow, by our tests."], "structure": {"cell": {"a": 9.471, "b": 5.442, "c": 14.57, "beta": 90.12}, "sites": [["Hf", "8f", 0.0016, 0.0052, 0.1427], ["Hf", "8f", 0.1761, 0.4987, 0.4759], ["Hf", "8f", 0.1772, 0.4952, 0.6902], ["O", "4e", 0, 0.6942, 0.25], ["O", "8f", 0.0109, 0.3484, 0.0821], ["N", "8f", 0.1478, 0.1492, 0.2485], ["N", "8f", 0.1613, 0.2031, 0.5821], ["N", "8f", 0.1867, 0.151, 0.9151]], "relaxed_in": "r²SCAN", "starting_structure": "a calculated one from the Materials Project"}, "values": {"r²SCAN_gap_without_the_coupling_eV": 2.61, "r²SCAN_gap_with_the_coupling_eV": 2.61, "valence_top_at": "near k = (0, 0.38, 0)", "conduction_bottom_at": "near k = (0.01, 0.66, 0)", "valence_spin_splitting_meV": 0, "valence_spin_splitting_coefficient_α_eV_Å": 0, "conduction_spin_splitting_meV": 0, "conduction_spin_splitting_coefficient_α_eV_Å": 0}, "ground_state": {"method": "r²SCAN", "program": "dft", "energy_above_hull_meV_per_atom": 76, "magnetic_order": "none"}, "notes_on_the_results": {"notes": ["Without the coupling, neither edge is a threefold level that lies clear of the other bands, so no split-off energy is given.", "The remaining notes are on the crystal's structure and ground state.", "The crystal lies 76 meV per atom above another structure of this formula, one from the Materials Project in space group P1."]}, "run_times": {"this_property": ["r²SCAN+SOC single point with band energies (30 atoms, 30 k-points, with a search for the band edges over many further k-points): 2.5 min on 16 vCPUs (Intel Xeon)."]}}